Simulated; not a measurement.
{"formula": "Ba(AsF6)F", "space_group": "P-1", "property": "point defect", "of": {"defect": "Si on As's site"}, "method": {"name": "r²SCAN supercell at one k-point, searched from several starting structures in PBEsol, corrected for its size, and set against HSE06's band edges", "program": "VASP 6.6.1, with our DFT code for the band edges and the permittivity, and pydefect 0.10.1 for the correction", "known_error": "Twenty-four acceptors' levels were 0.26 eV from measured ones on average, and mostly too deep; formation energies were 0.5 eV off for Schottky and Frenkel pairs, nearly all in halides, and a like calculation of neutral oxygen vacancies was 0.8 eV off."}, "notes": ["Charges from +1 to −1 were calculated, in a supercell of 90 atoms whose images lie 10.9 Å apart. There, at one mean-value k-point, away from Γ, VASP relaxed eight defect structures with PBEsol, and then, with r²SCAN, the best at each charge that the defect held. A relaxation stops, often at its first step in the second functional, once it is predicted to gain under 4 meV more in the first or 8 meV in the second, and that gain is counted. One that runs out of steps may have up to 50 meV left. The size correction (after Kumagai and Oba) uses a static permittivity of 6.8 to 8.1 by axis.", "Only the nearest neighbours are listed, so longer bonds may be left out.", "The remaining notes are on the crystal's structure and ground state.", "The gap of a halide in r²SCAN is typically 25 to 35% too narrow, by our tests."], "caution": "Some of these results are doubtful; see the notes after them.", "values": {"stable_charges": null, "transition_levels": null, "formation_energy_with_fermi_level_at_valence_band_top_eV": null, "formation_energy_with_fermi_level_in_mid_gap_eV": null}, "structure": {"cell": {"a": 4.75, "b": 7.469, "c": 7.633, "alpha": 106.83, "beta": 102.17, "gamma": 90.23}, "sites": [["Ba", "2i", 0.1691, 0.3368, 0.2783], ["As", "2i", 0.3543, 0.1872, 0.7902], ["F", "2i", 0.0882, 0.0642, 0.846], ["F", "2i", 0.1305, 0.1816, 0.5783], ["F", "2i", 0.212, 0.3956, 0.9007], ["F", "2i", 0.2851, 0.5809, 0.5994], ["F", "2i", 0.3776, 0.6884, 0.2565], ["F", "2i", 0.4258, 0.7995, 0.9905], ["F", "2i", 0.4899, 0.977, 0.6895]], "relaxed_in": "r²SCAN", "starting_structure": "a guess, made by putting other elements into another crystal's structure, and relaxing or resizing it with learned potentials"}, "ground_state": {"method": "r²SCAN", "program": "our DFT code", "energy_above_hull_meV_per_atom": 0, "magnetic_order": "none"}, "notes_on_the_results": {"notes": ["The band edges are HSE06's, by our DFT code, 6.4 eV apart. Aligned by the mean electrostatic potential, HSE06's valence-band top lies 0.99 eV below r²SCAN's, and its conduction-band bottom 0.62 eV above r²SCAN's, whose gap is 4.77 eV with the supercell's settings. Unless it is said below, a deep level stays put while those edges move, so its depth changes by that edge's shift.", "The defect's levels aren't settled, since at a charge of +1 a run didn't finish or didn't settle.", "The study goes on without counting those runs of the defect, so none of the numbers below is settled. That leaves no calculated state at a charge of +1, though one there may be stable. It may lie far lower, so any formation energy below may be far too high, and any charge beyond those that were calculated is a guess. As the Fermi level rises through the gap, the defect's charge goes from 0 to −1. (0/−1) lies 1.98 eV above the valence-band top and 4.40 eV below the conduction-band bottom: its hole traps itself on a pair of F that were 2.38 Å apart. That comes from the closed shell's own orbital, counted from the band edge, which avoids the self-interaction that spreads such a carrier. This level moves with that edge, so HSE06's shift is no part of its depth.", "At a charge of −1, it has 6 F at 1.68 to 1.72 Å, where As had 6 F at 1.73 to 1.75 Å. At a charge of 0 the defect has the trapped hole. It is shared by two F, which close from 2.38 to 1.95 Å and hold 50% of its orbital each.", "Formation energy, not settled: −0.25 eV with the Fermi level in mid-gap (0.96 eV at the valence-band top and −3.45 eV at the conduction-band bottom), under the conditions of growth that favour the defect most, with chemical potentials, counted from the elements at 0 K, of −13.17 eV for Si and −8.46 eV for As, in equilibrium with F₂ gas at 1000 K and 1 bar and solid BaSiF₆ from the Materials Project. Where the energy is below zero, the defect would form until it had moved the Fermi level.", "At a charge of 0 the defect can capture an electron from the conduction-band bottom, which frees 4.40 eV. Its luminescence isn't settled, since its levels aren't, so these numbers are only for information. The atoms then move, by 6.4 amu^½ Å in mass-weighted distance, and give 2.60 eV to phonons, so the emission peaks at 1.81 eV. Of that relaxation, 0.61 eV is the correction for the cell's size, mostly for the ions' polarisation beyond it. The motion and its forces are only those within the cell. By the forces that set off that motion, the phonons' mean energy is 65 meV, and so the Huang–Rhys factor is 40. That makes the band 0.96 eV wide at half its height in the cold, and 1.05 eV at 300 K. The two states' parabolas cross 0.31 eV up, which is the classical barrier to capture without light. Any error in HSE06's gap passes into these energies.", "At a charge of +1 at least one starting structure didn't settle, or rearranged the whole cell, and is left out."]}, "run_times": {"this_property": ["Our DFT code, r²SCAN single point (18 atoms, 45 k-points): 18 s on 4 vCPUs (AMD EPYC).", "Our DFT code, HSE06 single point with band energies (18 atoms, 24 k-points, bands at 3 k-points): 83 s on 16 vCPUs (AMD EPYC).", "Our DFT code, r²SCAN single point with band energies (18 atoms, 72 k-points, bands at 4 k-points): 8 s on 16 vCPUs (AMD EPYC).", "Our DFT code, r²SCAN DFPT Γ-point phonons, permittivity and Born charges with their ground state (18 atoms, 45 k-points, further k-points of its own for the field's response): 59 s on 16 vCPUs (AMD EPYC).", "pydefect, finite-size charge corrections, 14 runs: 2 to 4 s each on 4 vCPUs (AMD EPYC), summing to 41 s.", "Its runs, timed or not, include those on the perfect crystal, and any on an element, but not those behind its hull of competing phases."]}}